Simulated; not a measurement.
{"formula": "Hf3NiIr2Al3", "space_group": "P-62m", "property": "orbital make-up of the electronic states", "method": {"name": "r²SCAN, with Löwdin's projections of the states", "program": "our DFT code", "known_error": "In our tests on 61 crystals, our DFT code and VASP agreed within 0.05 eV on a centre and 1 point on a share nine times in ten, but another choice of orbitals often changes a share by 10 to 60% of itself, and typically moves a centre by 0.1 eV, or by 0.3 for an early metal's d and 0.7 for a metal's p."}, "notes": ["Our DFT code projects the states on free atoms' orbitals, made orthogonal by Löwdin's method, and our own script averages over energy, so counts and shares are approximate.", "A shell's centre is the mean energy of the middle 80% of its filled states, over all its element's atoms, and its marks are the means around their 10% and 90% points. Its count includes its share of the bonds, so a formally empty shell has one too.", "Energies are from the Fermi level, and states are counted down to −12 eV, or −17 for Hf 5d and Al 3p. A shell may have gaps between its marks, so its centre is a mean and needn't be a level. Weight in a distant band can pull a mark far out, and the centre too.", "Densities of states are of both spins, and are converged to about 5%, except beside narrow peaks and in dips. Those at the Fermi level are averaged over about 0.1 eV, so beside a steep edge they take in its tail.", "The rest of the states lies in shells that aren't named, such as most elements' outer s, or in no orbital, as between the atoms. Most metals' empty p shells aren't projected on, so their neighbours' counts and shares take in part of that weight.", "These states are calculated without spin–orbit coupling, which would split Hf 5d and Ir 5d."], "structure": {"cell": {"a": 7.263, "c": 3.236}, "sites": [["Hf", "3f", 0.3957, 0, 0], ["Ni", "1a", 0, 0, 0], ["Ir", "2d", "1/3", "2/3", 0.5], ["Al", "3g", 0.7462, 0, 0.5]], "relaxed_in": "r²SCAN", "starting_structure": "a calculated one from the Open Quantum Materials Database"}, "values": {"filled_shells": {"Hf 5d": {"electrons_per_atom": 3.0, "centre_eV": -2.89, "lower_mark_eV": -5.7, "upper_mark_eV": -0.5}, "Ni 3d": {"electrons_per_atom": 8.9, "centre_eV": -2.25, "lower_mark_eV": -3.3, "upper_mark_eV": -1.0}, "Ir 5d": {"electrons_per_atom": 7.9, "centre_eV": -3.37, "lower_mark_eV": -4.9, "upper_mark_eV": -1.8}, "Al 3p": {"electrons_per_atom": 2.4, "centre_eV": -3.23, "lower_mark_eV": -6.8, "upper_mark_eV": -0.5}}, "states_at_the_fermi_level_per_eV_per_atom": 0.31, "mean_states_per_eV_per_atom_in_ranges_from_the_fermi_level": {"−1.5 to 0 eV": 0.61, "−0.3 to 0 eV": 0.56, "0 to 0.3 eV": 0.2, "0 to 1.5 eV": 0.44}, "shares_at_the_fermi_level_percent": {"Hf 5d": 40, "Al 3p": 25, "Ir 5d": 19, "Ni 3d": 8, "the rest": 8}, "states_at_the_fermi_level_per_eV_per_atom_of_its_element": {"Hf 5d": 0.37, "Ni 3d": 0.22, "Ir 5d": 0.26, "Al 3p": 0.23}}, "ground_state": {"method": "r²SCAN", "program": "our DFT code", "energy_above_hull_meV_per_atom": 0, "magnetic_order": "none"}, "notes_on_the_results": {"notes": ["Within 1.5 eV of the Fermi level the density of states, per eV and atom and averaged over about 0.1 eV, is highest (0.88) at +1.30 eV. Within 1.5 eV of the Fermi level it is lowest (0.20) at +0.15 eV.", "The remaining notes are on the crystal's structure and ground state.", "Spin–orbit coupling takes the ground state's density of states at the Fermi level from 0.31 to 0.24 per eV per atom."]}, "run_times": {"this_property": ["Our DFT code, r²SCAN single point with density of states (9 atoms, 396 k-points, 2,420-point k-mesh for the density of states): 26 s on 16 vCPUs (AMD EPYC)."]}}